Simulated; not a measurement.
{"material": "amorphous Ge₁₉Te₅₄Se₂₇", "family": "selector and phase-change alloys", "design": {"base": "Te", "second": "Ge", "second_percent": 19, "third": "Se", "third_percent": 27, "fourth": null, "fourth_percent": 0}, "nominal_atomic_percent": {"Ge": 19.0, "Se": 27.0, "Te": 54.0}, "method": "One cell of this glass, which learned potentials quenched from the melt and DFT then relaxed. One cell's values scatter about the glass's. The melts were cooled under a load, which was chosen to bring six trial glasses near their measured densities. So fast a quench leaves more disorder than a real glass has, and the composition may really crystallise or unmix. VASP then calculated the cells in r²SCAN+rVV10 at one k-point, without spin. A cell counts as relaxed if no force is over 0.15 eV/Å. A learned potential proposes how the ions follow a strain or a field, and directions in which it slides are pinned. That can leave one cell's modulus a fifth too high. The moduli are Voigt's averages, an upper bound. Neighbours are counted within 0.4 Å of the sum of their covalent radii but not across four-membered rings, and their means are over the atoms. The mean bond length averages each kind of bond's median. The formation energy is from the elements' crystals and molecules, whose runs had their own cutoff and k-meshes, with no correction. The electrons' responses are plain r²SCAN's. The spectrum is of independent electrons on a finer mesh, with the empty bands raised by HSE06's shift. Tauc's line is fitted where α is 100,000 to 400,000 per cm. The index is at 1550 nm, from that spectrum alone. The index leaves out the defects' absorption, below the Tauc gap or under 0.25 eV in r²SCAN. A nearly gapless cell's index can be a fifth from the others'.", "check_against_measurements": {"summary": "Against measurements on chalcogenide films and glasses, this method's mean error, and its root-mean-square error in a change, were: density 3% low and 4% (32 cases, and 1 with no value); Young's modulus 14% low and 20% (32 cases); index 7% high and 11% (18 cases); dielectric constant κ 4% high and 24% (8 cases, and 2 with no value); Tauc gap 22% low and 29% (27 cases). Over amorphous materials of all sorts, they were 1% high and 2% for 50 bond lengths, and 1% high and 13% for 53 coordination numbers. Between like materials the Tauc gap did no better than predicting no change. There were too few cases to judge dielectric constant κ. No formation energy or thermal conductivity was compared.", "properties": {"density": {"bar": "met", "least_change_taken_as_resolved": "10%"}, "Young's modulus": {"bar": "missed, with an error in a change of 20%, against a bar of 13% and 44% for predicting no change", "least_change_taken_as_resolved": "22%"}, "refractive index": {"bar": "missed, with an error in a change of 11%, against a bar of 3.5% and 22% for predicting no change", "least_change_taken_as_resolved": "13%"}, "mean bond length": {"bar": "missed, with an error in a change of 2.7% among films, against a bar of 2% and 22% for predicting no change", "least_change_taken_as_resolved": "4%"}, "mean coordination number": {"bar": "missed, with an error in a change of 13% (15% among films), against a bar of 10% and 69% for predicting no change", "least_change_taken_as_resolved": "17%"}}, "failed": {"Tauc gap, between like materials": "an error in a change of 29%, against a bar of 9% and 24% for predicting no change"}}, "atoms_in_the_cell": {"Ge": 19, "Se": 27, "Te": 54}, "density_g_per_cm3": 4.916, "youngs_modulus_gpa": 14.799, "mean_coordination": 2.42, "mean_bond_length_angstrom": 2.596, "formation_energy_ev_per_atom": -0.007, "bulk_modulus_gpa": 12.077, "shear_modulus_gpa": 5.711, "failures": [], "structure_from_the_learned_potential": {"cubic_cell_side_angstrom": 15.068, "positions_angstrom": {"Ge": [[7.241, 10.072, 3.649], [0.916, 14.881, 0.172], [11.517, 13.318, 1.939], [9.329, 14.553, 0.293], [12.478, 0.671, 7.384], [13.0, 12.495, 4.524], [10.16, 5.66, 11.53], [8.215, 12.556, 8.118], [12.644, 10.546, 11.735], [7.511, 7.446, 13.316], [11.104, 12.026, 8.996], [7.827, 7.394, 4.907], [3.685, 12.991, 14.328], [14.756, 0.633, 4.201], [6.129, 12.457, 6.038], [11.789, 2.714, 9.863], [9.082, 4.334, 3.827], [11.066, 7.917, 14.398], [3.933, 0.03, 2.062]], "Se": [[13.426, 11.96, 2.22], [8.89, 6.425, 6.76], [11.643, 0.038, 0.38], [8.743, 7.52, 11.277], [2.801, 0.067, 13.816], [5.22, 13.307, 1.086], [14.725, 13.628, 5.632], [7.216, 5.733, 3.324], [11.207, 14.052, 4.169], [11.766, 5.943, 13.289], [1.706, 14.293, 2.355], [8.871, 7.767, 0.204], [14.932, 12.992, 14.194], [3.876, 12.49, 5.344], [11.211, 10.157, 13.596], [7.478, 12.394, 4.117], [9.313, 9.004, 3.987], [10.374, 1.392, 8.563], [10.214, 12.19, 6.832], [6.966, 14.365, 7.232], [9.497, 12.32, 1.133], [11.664, 9.819, 9.66], [12.997, 13.395, 9.39], [5.84, 8.714, 5.088], [6.704, 10.792, 7.66], [5.995, 9.182, 13.001], [9.201, 12.735, 10.232]], "Te": [[4.663, 0.907, 9.64], [4.795, 0.43, 4.47], [2.007, 3.883, 4.774], [12.681, 2.426, 5.219], [3.973, 8.63, 10.194], [3.5, 11.823, 9.017], [3.007, 7.604, 13.964], [11.341, 5.252, 9.27], [0.099, 9.432, 5.346], [4.967, 12.454, 12.145], [12.465, 13.167, 11.876], [14.142, 2.136, 9.018], [4.071, 2.458, 1.042], [10.144, 3.491, 1.612], [2.984, 8.152, 3.215], [5.599, 6.62, 9.156], [6.418, 1.343, 14.327], [0.522, 8.507, 1.911], [8.379, 14.636, 12.936], [6.467, 9.687, 1.221], [2.25, 9.146, 8.06], [1.706, 11.365, 14.986], [6.273, 3.191, 6.579], [2.668, 3.259, 12.996], [0.016, 9.593, 11.764], [10.805, 5.86, 5.05], [7.625, 3.159, 9.728], [6.428, 5.12, 13.908], [7.852, 1.103, 1.74], [14.561, 1.809, 12.427], [8.495, 2.251, 5.275], [14.699, 5.176, 11.606], [14.606, 6.823, 4.336], [12.584, 10.283, 5.877], [2.203, 4.721, 10.657], [4.021, 10.521, 2.154], [8.806, 3.516, 12.216], [1.479, 6.419, 8.009], [2.018, 0.372, 9.994], [2.927, 14.04, 7.317], [1.495, 1.477, 6.025], [1.77, 12.751, 10.97], [4.884, 3.132, 3.869], [3.982, 5.588, 7.081], [14.045, 7.492, 10.249], [14.329, 4.534, 6.177], [12.276, 7.869, 1.625], [14.704, 2.037, 0.175], [7.381, 11.877, 13.292], [5.126, 2.915, 11.558], [11.718, 2.181, 12.444], [12.438, 5.117, 2.185], [4.612, 6.239, 0.65], [0.573, 6.685, 14.848]]}}, "structure_relaxed_by_dft": {"cubic_cell_side_angstrom": 15.203, "positions_angstrom": {"Ge": [[7.433, 10.187, 3.654], [0.894, 14.758, 0.118], [11.616, 13.666, 1.944], [9.326, 14.765, 0.264], [12.662, 0.698, 7.554], [13.203, 12.929, 4.518], [10.246, 5.79, 11.6], [8.511, 12.659, 8.256], [12.831, 10.707, 11.969], [7.654, 7.567, 13.417], [11.432, 12.399, 9.226], [7.886, 7.495, 4.977], [3.737, 12.938, 14.426], [15.061, 0.834, 4.172], [6.453, 12.433, 6.123], [11.964, 2.875, 9.914], [9.112, 4.429, 3.853], [11.185, 7.979, 14.528], [3.897, 15.019, 2.103]], "Se": [[13.597, 12.406, 2.202], [8.932, 6.471, 6.826], [11.627, 0.227, 0.359], [8.888, 7.693, 11.372], [2.788, 15.072, 13.916], [5.221, 13.285, 1.098], [14.97, 13.995, 5.606], [7.142, 5.749, 3.511], [11.339, 14.415, 4.196], [11.715, 5.89, 13.499], [1.642, 14.261, 2.349], [8.975, 7.909, 0.198], [15.137, 12.843, 14.22], [4.167, 12.358, 5.45], [11.148, 10.161, 13.57], [7.706, 12.503, 4.13], [9.45, 8.989, 3.981], [10.544, 1.627, 8.559], [10.593, 12.66, 7.027], [7.128, 14.372, 7.35], [9.64, 12.565, 1.179], [12.225, 10.19, 9.714], [13.085, 13.957, 9.919], [5.964, 8.929, 5.145], [7.197, 10.777, 7.684], [6.038, 9.251, 13.134], [9.414, 12.767, 10.424]], "Te": [[4.574, 1.008, 9.405], [4.891, 0.311, 4.46], [1.457, 4.233, 5.036], [12.759, 2.306, 5.216], [4.049, 8.611, 10.303], [3.516, 11.942, 8.945], [2.66, 7.413, 14.16], [11.605, 5.461, 9.417], [0.331, 10.178, 5.411], [5.022, 12.503, 12.176], [12.434, 13.281, 12.308], [14.331, 2.336, 9.045], [3.97, 2.234, 1.058], [10.191, 3.847, 1.55], [3.315, 7.942, 3.34], [4.965, 6.03, 9.768], [6.226, 1.21, 14.503], [0.82, 7.853, 2.009], [8.335, 14.717, 13.112], [6.515, 9.741, 1.293], [2.159, 9.113, 8.31], [1.783, 11.302, 15.194], [6.353, 2.918, 6.501], [2.937, 3.243, 13.073], [15.2, 9.578, 12.281], [10.832, 5.963, 5.119], [7.566, 3.624, 9.385], [6.51, 5.231, 13.775], [7.824, 1.248, 1.63], [14.576, 1.708, 12.484], [8.66, 2.227, 5.2], [14.75, 5.025, 12.002], [14.841, 7.643, 4.554], [12.881, 10.794, 5.959], [2.095, 4.754, 10.826], [4.047, 10.417, 2.28], [8.863, 3.597, 11.918], [1.099, 6.484, 8.414], [1.983, 0.326, 9.914], [3.19, 14.101, 7.141], [1.562, 1.714, 6.063], [1.876, 12.916, 10.976], [4.956, 3.027, 3.788], [3.451, 5.308, 7.335], [14.115, 7.56, 10.691], [13.995, 4.677, 5.943], [12.466, 8.05, 1.584], [14.853, 1.818, 0.083], [7.386, 11.705, 13.289], [5.225, 2.877, 11.46], [11.744, 2.214, 12.452], [12.488, 5.302, 2.191], [4.655, 6.209, 0.415], [0.365, 5.948, 14.668]]}}, "run_times": ["melt and quench on a learned NEP in LAMMPS, and an anneal on PET-MAD-S 1.6, 6 runs (100 atoms): 965 to 1,364 s each on 4 vCPUs (AMD EPYC).", "r²SCAN+rVV10 relaxation in VASP, 6 runs (100 atoms): 583 to 2,249 s each on 16 vCPUs (AMD EPYC, Intel Xeon).", "r²SCAN response to a field in VASP, 2 runs (100 atoms): 1,585 to 3,193 s each on 16 vCPUs (AMD EPYC, Intel Xeon).", "r²SCAN+rVV10 force constants in VASP, 2 runs (100 atoms): 542 to 1,004 s each on 16 vCPUs (AMD EPYC).", "r²SCAN+rVV10 elastic constants in VASP, 6 runs (100 atoms): 1,296 to 2,057 s each on 16 vCPUs (AMD EPYC, Intel Xeon).", "HSE06 levels in VASP, 4 runs (100 atoms): 215 to 341 s each on 16 vCPUs (AMD EPYC).", "r²SCAN optical spectrum in VASP, 4 runs (100 atoms): 433 to 710 s each on 16 vCPUs (AMD EPYC, Intel Xeon).", "r²SCAN response to a field in VASP, with no result, 2 runs: 101 to 5,140 s each on 16 vCPUs (Intel Xeon)."]}